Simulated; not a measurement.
{"formula": "AgBiSBr2", "space_group": "Cmcm", "property": "band gap", "method": {"name": "HSE06, without phonons or spin–orbit coupling, but for the values that name the coupling", "program": "dft", "known_error": "In our tests on 56 compounds of Tl, Pb or Bi, HSE06 without spin–orbit coupling missed the measured gap by 0.5 eV on average, and was usually too wide."}, "notes": ["The change that spin–orbit coupling makes to the gap is from HSE06 made self-consistent with it.", "In our tests on 16 gaps under 4 eV, HSE06 with the coupling was 0.2 eV narrower than measured on average, and it can be 1 eV narrower in an ionic crystal.", "Coordinates of k are in the reciprocal axes of the conventional cell.", "The remaining notes are on the crystal's structure and ground state.", "The ground state's two gaps alone don't show whether spin–orbit coupling has inverted the bands."], "values": {"band_gap_eV": 1.35, "gap_type": "direct", "valence_top_at": "zone-boundary point k = (0, 1, 0)", "conduction_bottom_at": "zone-boundary point k = (0, 1, 0)", "least_direct_gap_eV": 1.35, "band_gap_with_spin_orbit_eV": 1.0, "least_direct_gap_with_spin_orbit_eV": 1.0}, "structure": {"cell": {"a": 4.048, "b": 13.956, "c": 9.139}, "sites": [["Ag", "4a", 0, 0, 0], ["Bi", "4c", 0, 0.2979, 0.25], ["S", "4c", 0, 0.923, 0.25], ["Br", "8f", 0, 0.3492, 0.5641]], "relaxed_in": "r²SCAN+rVV10", "starting_structure": "a calculated one, made by putting other elements into a structure from the Materials Project or the Crystallography Open Database and relaxing it with the learned potential PET-OMat"}, "ground_state": {"method": "r²SCAN+rVV10", "program": "dft", "energy_above_hull_meV_per_atom": 0, "band_gap_eV": 0.77, "band_gap_with_spin_orbit_eV": 0.45, "magnetic_order": "none"}, "run_times": {"this_property": ["HSE06 single point with band energies, 3 runs (10 atoms): from 13 s (24 k-points, bands at 2 k-points) to 25 s (45 k-points, bands at 4 k-points) on 16 vCPUs, summing to 56 s.", "HSE06+SOC single point with band energies (10 atoms, 45 k-points, bands at 2 k-points): 68 s on 32 vCPUs (AMD EPYC).", "Together these used 51 vCPU-minutes."]}}